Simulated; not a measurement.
{"defect": "P in place of Si", "passivant": "H", "place": "0.3 Å into the Si from interface 1, Si(001) under SiO₂", "stack": "SiO₂ on Si(001) (model 3)", "series": ["H beside P on the Si site of Si in a stack of SiO₂ on Si(001) (model 3), by its depth at interface 1, Si(001) under SiO₂"], "model": "The clean cell has 208 atoms and is 10.9 × 10.9 Å in the plane. It repeats 18 Å of Si and 12 Å of amorphous SiO₂, with no vacuum. In the plane the Si has r²SCAN's lattice constant (a = 5.444 Å). The film is one small, fully bonded network of about 2.2 g/cm³, which stands in for the glass. The channel's atoms with one, two and three bonds to O number 2, 5 and 2 at interface 1, and 2, 5 and 0 at interface 2. The cell is one of 48 networks that were annealed by switching bonds under a model of springs, with six H atoms on chosen sorts of site. The learned potential PET-MAD relaxed the lowest, and r²SCAN chose among eight for a low energy, a clean gap, a small field in the channel and a usual density. The cell was aged until 47 anneals and pushes with PET-MAD proposed nothing that r²SCAN put 0.01 eV lower. r²SCAN then relaxed its atoms and its period. A real interface has many local structures, and this is only one. The disorder of so small a cell leaves a built-in field of about 0.5 V/nm in the film, in HSE06, which shifts its levels with depth.", "method": "Plane-wave PAW DFT in our DFT code, with waves that fade out about a cutoff of 510 eV and end at 561, the one k-point (¼, ¼, ¼) and 0.01 eV of Gaussian smearing. The meta-GGA r²SCAN and the screened hybrid HSE06 each relaxed all the atoms, at a fixed lattice. The learned potential PET-MAD, which knows no charge, relaxed 50 starts of the bare defect and 202 with the passivant, and proposed their forms. Rough neutral single points, and then the relaxed states' orbitals, suggested which charges could be stable with the Fermi level between about -1.6 and 2.7 eV on HSE06's scale below. No charge past ±4 was tried, nor past ±2 in a cell that differs from the clean one only by an O atom or an added H. r²SCAN relaxed the likeliest forms, and any that were built by rule, with the charge +1, 0 or −1 when bare and +2, +1, 0, −1 or −2 with the passivant. In each charge that the bare defect or the passivated one held, it also relaxed any new form among the lowest two that another learned potential found from those forms and 32 or more distortions. For the bare and the passivated defect that search had two rounds, whose starts and forms are counted together, repeats included. The second had more and other distortions, and handed up to twice as many forms to r²SCAN. HSE06 relaxed the lowest of them, and further starts. Each charge's lowest state was then solved again with a free spin and a search for lower electronic states. A charge counts only if it stays at the defect, and its periodic images are removed by this study's own solution of Komsa and Pasquarello's model for layered dielectrics. The single points are only of the charges that HSE06 holds. So small a cell can't show a shallow level. A layer's band edges are calculated apart, in the same functional on a k-mesh, and lined up by the potential at its inner atoms. They are the bulk material's, and lack a thin layer's confinement, though a monolayer's are those of the lone sheet. A crystal's have r²SCAN's shift from spin–orbit coupling, which nothing else has, and a glass's lie in the tails of its bands. No energy has vibrations or temperature.", "known_errors": "Against 10 measured activation energies of H₂'s reaction with dangling bonds and of the H's loss, with zero-point terms, HSE06 was 0.35 eV off on average (16% of their size). That missed our marks, but beat predicting no change between like cases. The others' mean misses were: HISS 0.36 eV (17%), r²SCAN 0.39 eV (18%). At the Si and Ge of a channel, its barriers counted from H₂ in the gas were on average 0.33 eV too low (21%), and its energies to free an H atom 0.48 eV too high (18%). Some of the measured barriers count from H₂ dissolved in the oxide, which could move that first error by 0.1 eV (6%) either way. Those are all in Si, SiGe, SiC or SiO₂, and no other material's, passivant's or step's energy was checked. r²SCAN's anharmonic X–H stretches were on average 2.6% from 12 measured ones, some of them on free surfaces. That failed our check, as it did no better between like cases than predicting no change. Against 10 measured levels of dangling bonds at Si and SiC under SiO₂, HSE06 was 0.58 eV off on average (28% of the gap). That failed our check, as it did no better between like cases than predicting no change. On Si its +1/0 levels were on average 0.31 eV too low (28%), and its 0/−1 levels 0.13 eV too high (12%). On SiC those of a C adatom over a second-layer C, which may not be the measured centre, were 2.01 eV too high (62%). Against 46 measured levels of main-group defects in bulk crystals, placed in the middle of such stacks' channels, HSE06 gave a value for 43, and was 0.13 eV off on average (7% of the gap). That missed our marks, but beat predicting no change between like cases. Against 24 measured levels of transition metals placed likewise, HSE06 was 0.18 eV off on average (13% of the gap). That passed our check. Against 9 measured levels in insulators, which are less surely assigned, HSE06 gave a value for 7, and was 0.54 eV off on average (8% of the insulator's calculated gap), mostly too low. That missed our marks, but beat predicting no change between like cases. Against 36 measured valence offsets at insulators, HSE06 was 0.73 eV off on average (36% of their size), mostly too low. That missed our marks, but beat predicting no change between like cases. HSE06's isotropic hyperfine couplings were a median of 22% from 9 measured ones. That missed our marks, but beat predicting no change between like cases. This stack's HSE06 barrier for holes from Si into amorphous SiO₂, as a mean over its interfaces, is 0.69 eV (15%) under the median of 4 laboratories' measurements. This stack's HSE06 barrier for electrons from the valence edge of Si into amorphous SiO₂, as a mean over its interfaces, is 0.55 eV (13%) under the median of 2 laboratories' measurements. A 4×4 k-mesh moved r²SCAN's formation energies of seven defects by up to 0.03 eV (about 1%) in a stack on Si that is 12 Å wide, and a Si vacancy's by 0.18 eV (about 5%) in one of 11 Å. The search for forms had one round unless the method says two, and it can miss a lower one, above all in a glass. After one round, a harder search put some charge over 0.1 eV lower in r²SCAN in 18 of 70 random defects, by 0.55 eV on average (19% of those formation energies) and up to 1.3. After two, a third round did so in 8 of 50 others, by 0.47 eV on average (23% of those formation energies) and up to 1.0. A state with fewer than two unpaired electrons had our DFT code's light search for lower electronic states, and its standard one lowered none of 180 such states. In 139 defects, VASP's r²SCAN levels on the same structures differed by 0.02 eV on average (0.8% of the first layer's HSE06 gap). In 73 cases drawn at random, a wider search from another seed found a passivated form over 0.1 eV lower in r²SCAN for 21, by up to 3.44 eV (74% of its binding energy). In 69 cases, VASP's r²SCAN binding energy on the same structures differed by 0.03 eV on average (0.5%).", "notes": ["In HSE06's charge +2 and 0 the passivant isn't bonded to P209, as it is in the rest. A level between the two sorts moves the passivant, which may have a barrier.", "The lone interstitial: In HSE06's charge +1 it brings the new bonds Si55–H209 and Si64–H209. In HSE06's charge −1 it brings the new bond Si64–H209.", "At a level outside the gap of Si, one of the two charges would in time give its carrier to those bands. It stays at the defect here, since this thin cell's gap is wider or its own atoms hold it.", "Bare: In charge +1 the atoms ended in different forms in HSE06 and r²SCAN, so part of their difference is one of structure."], "conventions": "Edges, levels and orbitals count from each functional's own valence edge of Si, where that layer comes nearest to the bare defect, though a lone interstitial inside that layer counts from the edge at its own place. A built-in field makes that edge vary with depth, which moves any energy that changes the charge. A binding energy is what it takes to remove the passivant, and a reaction energy is negative where passivation gives energy off. An energy at an edge or at mid-gap has the Fermi level there in Si, and each defect in its lowest held charge. Atoms keep their numbers in the clean stack, added ones follow those, and z runs across the layers. Each near atom is at its periodic image nearest the defect, so a bond may cross the cell's edge. An IAO charge is an atom's charge in our DFT code's intrinsic atomic orbitals.", "band_edges_eV": {"HSE06": {"Si": {"valence": 0.0, "conduction": 1.13}, "amorphous SiO₂": {"valence": -3.43, "conduction": 4.05}}, "HISS": {"Si": {"valence": 0.0, "conduction": 1.41}, "amorphous SiO₂": {"valence": -3.92, "conduction": 4.62}}, "TASK": {"Si": {"valence": 0.0, "conduction": 1.0}, "amorphous SiO₂": {"valence": -3.24, "conduction": 5.26}}, "r²SCAN": {"Si": {"valence": 0.0, "conduction": 0.76}, "amorphous SiO₂": {"valence": -2.85, "conduction": 3.52}}, "G₀W₀ from HSE06, in the bulk crystal, on HSE06's scale, with no like correction to the defect's levels": {"known_error": "G₀W₀'s edges aren't shown to be better than the hybrids'. It has no vertex terms or vibrations, its gap of Si is 1.41 eV, or 26% over the 1.12 measured at room temperature, and a start from r²SCAN made seven crystals' gaps 6 to 15% narrower.", "Si": {"valence": -0.55, "conduction": 0.86}}}, "binding_energy_eV": {"against a free H atom": {"with both in charge +1": {"HSE06": 2.1, "HISS": 2.11, "r²SCAN": 2.26}, "with both in charge 0": {"HSE06": 3.91, "HISS": 4.09, "r²SCAN": 3.91}, "at the valence edge": {"HSE06": 2.83, "HISS": 2.73, "r²SCAN": 3.16}, "at mid-gap": {"HSE06": 3.39, "HISS": 3.43, "r²SCAN": 3.54}, "at the conduction edge": {"HSE06": 3.91, "HISS": 4.09, "r²SCAN": 3.91}}, "against interstitial H, as found at one place 8.3 Å into the Si": {"at the valence edge, where HSE06 gives that the charge +1": {"HSE06": 1.45, "r²SCAN": 1.89}, "at mid-gap, where HSE06 gives that the charge +1": {"HSE06": 2.57, "r²SCAN": 2.65}, "at the conduction edge, where HSE06 gives that the charge −1": {"HSE06": 2.92, "r²SCAN": 2.97}}}, "reaction_energy_at_mid-gap_eV": {"exchanging atoms with H₂ molecules": {"HSE06": -1.13, "HISS": -1.17, "r²SCAN": -1.2}}, "effect on the gap of Si": {"bare, it has a deep level in the gap; with the passivant, it is neutral across the gap": ["HSE06", "HISS", "TASK", "r²SCAN"]}, "lowest_held_charges_as_the_Fermi_level_rises_through_that_gap": {"bare": {"HSE06": ["+1", "0"], "HISS": ["+1", "0"], "TASK": ["+1", "0"], "r²SCAN": ["+1", "0"]}, "passivated": {"HSE06": ["0"], "HISS": ["0"], "TASK": ["0"], "r²SCAN": ["0"]}}, "charge_transition_levels_eV": {"bare": {"+1/0": {"HSE06": 1.08, "HISS": 1.36, "TASK": 0.52, "r²SCAN": 0.75}, "0/−1": {"HSE06": 1.18, "HISS": 1.52, "TASK": 1.01, "r²SCAN": 0.97}}, "passivated": {"+1/0, which are never the lowest together in HSE06": {"HSE06": -0.73, "HISS": -0.61, "TASK": -1.28, "r²SCAN": -0.9}}}, "agreement_of_the_functionals": {"spread_of_the_binding_energy_at_mid-gap": "0.15 eV, or 4% of HSE06's binding energy", "all_give_the_reaction_with_the_elements_one_sign": true}, "bare_at_mid-gap_in_HSE06": [{"charge": "+1", "net_spin_moment_mu_B": 0, "atoms": [{"atom": "P209", "bonds_angstrom": {"Si96": 2.301, "Si105": 2.312, "Si95": 2.313, "Si100": 2.338}, "bond_angles_degrees": [92.4, 103.7, 108.4, 111.4, 115.4, 124.8], "iao_charge": -0.11}, {"atom": "Si100", "bonds_angstrom": {"H106": 1.484, "Si93": 2.327, "Si92": 2.333, "P209": 2.338}, "bond_angles_degrees": [101.7, 102.3, 104.5, 110.5, 115.2, 119.9], "iao_charge": 0.22, "iao_charge_in_the_clean_stack": 0.04}, {"atom": "Si105", "bonds_angstrom": {"O200": 1.633, "O174": 1.65, "P209": 2.312, "Si125": 2.357}, "bond_angles_degrees": [104.4, 105.2, 105.8, 107.1, 108.5, 125.1], "iao_charge": 1.02, "iao_charge_in_the_clean_stack": 1.05}], "new_bonds_angstrom": {"Si95–P209": 2.31, "Si96–P209": 2.3, "Si100–P209": 2.34, "Si105–Si125": 2.36, "Si105–P209": 2.31}, "broken_bonds_angstrom": {"Si100–Si105": 3.36}, "largest_move_of_a_host_atom_angstrom": {"within 5 Å": 1.62, "beyond": 0.67}, "included_correction_for_periodic_images_eV": 0.04}], "passivated_in_HSE06": [{"charge": "+2", "net_spin_moment_mu_B": 0, "atoms": [{"atom": "P209", "bonds_angstrom": {"Si105": 2.346, "Si96": 2.367, "Si95": 2.384, "Si125": 2.402}, "bond_angles_degrees": [96.7, 97.1, 111.9, 112.9, 118.0, 121.1], "iao_charge": -0.19}, {"atom": "H210", "bonds_angstrom": {"Si95": 1.458}, "iao_charge": -0.08}, {"atom": "Si90", "bonds_angstrom": {"O107": 1.904, "Si82": 2.34, "Si81": 2.342, "Si98": 2.373}, "bond_angles_degrees": [95.5, 105.6, 105.8, 111.5, 112.6, 123.5], "iao_charge": 0.28, "iao_charge_in_the_clean_stack": 0.47}, {"atom": "O108", "bonds_angstrom": {"Si97": 1.624, "Si98": 1.639}, "bond_angles_degrees": [123.3], "iao_charge": -0.88, "iao_charge_in_the_clean_stack": -0.89}, {"atom": "Si95", "bonds_angstrom": {"H210": 1.458, "Si84": 2.359, "P209": 2.384, "Si85": 2.388}, "bond_angles_degrees": [99.8, 105.0, 106.5, 108.3, 113.8, 121.6], "iao_charge": 0.21, "iao_charge_in_the_clean_stack": -0.11}, {"atom": "Si98", "bonds_angstrom": {"O203": 1.608, "O208": 1.626, "O108": 1.639, "Si90": 2.373}, "bond_angles_degrees": [92.9, 108.7, 108.9, 112.6, 113.9, 118.6], "iao_charge": 1.48, "iao_charge_in_the_clean_stack": 1.06}], "new_bonds_angstrom": {"Si90–O107": 1.9, "Si95–P209": 2.38, "Si95–H210": 1.46, "Si96–P209": 2.37, "Si98–O108": 1.64, "Si105–P209": 2.35, "Si125–P209": 2.4}, "broken_bonds_angstrom": {"Si90–O108": 2.95, "Si95–Si98": 3.8}, "largest_move_of_a_host_atom_angstrom": {"within 5 Å": 1.49, "beyond": 0.67}, "included_correction_for_periodic_images_eV": 0.22}, {"charge": "+1", "net_spin_moment_mu_B": 1, "atoms": [{"atom": "P209", "bonds_angstrom": {"H210": 1.43, "Si105": 2.302, "Si125": 2.344, "Si96": 2.401}, "bond_angles_degrees": [95.4, 100.0, 105.0, 106.0, 120.4, 123.8], "iao_charge": -0.09}, {"atom": "H210", "bonds_angstrom": {"P209": 1.43}, "iao_charge": 0.04}, {"atom": "Si95", "bonds_angstrom": {"Si85": 2.308, "Si84": 2.31, "Si90": 2.356}, "bond_angles_degrees": [106.5, 108.9, 120.5], "iao_charge": -0.06, "iao_charge_in_the_clean_stack": -0.11}, {"atom": "Si90", "bonds_angstrom": {"Si98": 2.295, "Si82": 2.339, "Si81": 2.35, "Si95": 2.356}, "bond_angles_degrees": [88.3, 106.1, 107.7, 108.6, 112.4, 129.1], "iao_charge": -0.13, "iao_charge_in_the_clean_stack": 0.47}, {"atom": "O108", "bonds_angstrom": {"Si97": 1.637, "Si98": 1.639}, "bond_angles_degrees": [130.8], "iao_charge": -0.89, "iao_charge_in_the_clean_stack": -0.89}, {"atom": "Si98", "bonds_angstrom": {"O203": 1.627, "O208": 1.636, "O108": 1.639, "Si90": 2.295}, "bond_angles_degrees": [105.1, 107.9, 109.1, 109.2, 110.2, 115.1], "iao_charge": 1.47, "iao_charge_in_the_clean_stack": 1.06}], "new_bonds_angstrom": {"Si90–Si95": 2.36, "Si96–P209": 2.4, "Si98–O108": 1.64, "Si105–P209": 2.3, "Si125–P209": 2.34, "P209–H210": 1.43}, "broken_bonds_angstrom": {"Si90–O108": 3.23, "Si95–Si98": 3.24}, "largest_move_of_a_host_atom_angstrom": {"within 5 Å": 1.36, "beyond": 0.93}, "hirshfeld_spins": {"Si95": 0.49}, "hyperfine_couplings_MHz": [{"atom": "Si95", "isotope": "Si-29", "isotropic": -187.1, "principal_values": [-321.4, -120.3, -119.6]}, {"atom": "P209", "isotope": "P-31", "isotropic": 72.7, "principal_values": [54.6, 54.6, 108.9]}, {"atom": "Si77", "isotope": "Si-29", "isotropic": -32.7, "principal_values": [-37.6, -30.9, -29.5]}, {"atom": "H210", "isotope": "H-1", "isotropic": -18.4, "principal_values": [-27.1, -26.8, -1.3]}], "localised_orbitals": [{"eV": 0.82, "spin": "down", "filling": 0.0, "share_on_the_near_atoms": 0.49, "largest_shares": {"Si95": 0.31, "H210": 0.06, "Si85": 0.05}}], "included_correction_for_periodic_images_eV": 0.08}, {"charge": "0", "net_spin_moment_mu_B": 0, "atoms": [{"atom": "P209", "bonds_angstrom": {"Si96": 2.239, "Si95": 2.27, "Si105": 2.325}, "bond_angles_degrees": [100.0, 107.3, 110.9], "iao_charge": -0.29}, {"atom": "H210", "bonds_angstrom": {"Si102": 1.471}, "iao_charge": -0.09}, {"atom": "Si102", "bonds_angstrom": {"H210": 1.471, "Si91": 2.329, "Si94": 2.335, "Si97": 2.352}, "bond_angles_degrees": [102.9, 109.8, 110.1, 110.4, 111.2, 112.2], "iao_charge": 0.02, "iao_charge_in_the_clean_stack": 0.0}, {"atom": "H109", "bonds_angstrom": {"Si125": 1.459}, "iao_charge": -0.17, "iao_charge_in_the_clean_stack": -0.06}], "new_bonds_angstrom": {"Si95–P209": 2.27, "Si96–P209": 2.24, "Si102–H210": 1.47, "Si105–P209": 2.33, "H109–Si125": 1.46}, "broken_bonds_angstrom": {"Si102–H109": 3.59}, "largest_move_of_a_host_atom_angstrom": {"within 5 Å": 2.13, "beyond": 0.41}, "included_correction_for_periodic_images_eV": 0.0, "near_atoms_angstrom": {"P209": [-1.31, 1.48], "H210": [1.31, -1.48], "O152": [-0.77, -0.97, 1.63], "O191": [1.19, 0.94, 1.57], "Si125": [0.5, -0.27, 2.4], "Si102": [1.81, -1.89, -0.81], "Si123": [-1.95, -2.06, 1.43], "Si95": [-2.58, 0.27, -1.95], "Si96": [-0.11, 2.69, -1.96], "H109": [1.49, -1.29, 2.71], "Si91": [2.8, -0.13, -1.97], "Si94": [0.08, -2.85, -2.06], "O171": [-1.47, -3.42, 0.67], "Si105": [-2.76, 2.83, 0.71], "O200": [-3.33, 1.8, 1.85], "Si104": [1.05, 4.2, -0.62], "O174": [-2.13, 4.1, 1.58], "Si97": [3.41, -3.53, -0.28], "O197": [2.93, -4.29, 1.06]}}], "hydrogen's_vibrations_in_r²SCAN": {"charge": "0", "stretches_with_only_that_bond's_atoms_moving_per_cm": [{"bond": "Si102–H210", "length_angstrom": 1.472, "with_H": {"harmonic": 2310, "anharmonic_fundamental": 2252}, "with_D": {"harmonic": 1662, "anharmonic_fundamental": 1632}}], "harmonic_modes_of_its_H_with_all_other_atoms_held_per_cm": [566, 595, 2278], "their_zero_point_energy_eV": {"H": 0.213, "D": 0.151}}, "higher_forms_with_the_passivant": {"charge +2": {"r²SCAN": [{"eV_higher": 0.87, "net_spin_moment_mu_B": 0, "new_bonds_angstrom": {"Si95–P209": 2.42, "Si96–P209": 2.31, "Si96–H210": 1.54, "Si104–H210": 1.67, "Si105–P209": 2.35, "Si125–P209": 2.44}, "broken_bonds_angstrom": {"Si96–Si104": 3.15}}, {"eV_higher": 0.91, "net_spin_moment_mu_B": 0, "new_bonds_angstrom": {"Si90–O107": 1.94, "Si95–Si96": 2.36, "Si95–H210": 1.48, "Si96–P209": 2.29, "Si98–O108": 1.67, "Si104–O197": 1.86, "Si105–P209": 2.21, "Si125–P209": 2.25}, "broken_bonds_angstrom": {"Si90–O108": 2.95, "Si95–Si98": 3.98, "Si96–Si104": 4.39}}, {"eV_higher": 0.99, "net_spin_moment_mu_B": 0, "new_bonds_angstrom": {"Si95–P209": 2.41, "Si96–P209": 2.34, "Si105–P209": 2.28, "Si125–P209": 2.44, "O174–H210": 1.0}}, {"eV_higher": 1.03, "net_spin_moment_mu_B": 0, "new_bonds_angstrom": {"Si95–P209": 2.41, "Si96–P209": 2.37, "Si105–P209": 2.3, "Si125–P209": 2.44, "O200–H210": 0.99}}, {"eV_higher": 1.18, "net_spin_moment_mu_B": 0, "new_bonds_angstrom": {"Si95–P209": 2.44, "Si105–P209": 2.32, "Si125–P209": 2.36, "P209–H210": 1.46}}, {"eV_higher": 1.33, "net_spin_moment_mu_B": 0, "new_bonds_angstrom": {"Si95–P209": 2.42, "Si96–P209": 2.36, "Si105–P209": 2.36, "Si125–P209": 2.37, "O152–H210": 1.03}}, {"eV_higher": 1.41, "net_spin_moment_mu_B": 0, "new_bonds_angstrom": {"Si95–P209": 2.42, "Si96–P209": 2.36, "Si105–P209": 2.35, "Si125–P209": 2.37, "O191–H210": 1.0}}]}, "charge +1": {"r²SCAN": [{"eV_higher": 0.65, "net_spin_moment_mu_B": 1, "new_bonds_angstrom": {"Si90–O107": 1.7, "Si95–P209": 2.39, "Si95–H210": 1.47, "Si96–P209": 2.37, "Si98–O108": 1.65, "Si105–P209": 2.35, "Si125–P209": 2.4}, "broken_bonds_angstrom": {"Si89–O107": 2.72, "Si90–O108": 2.97, "Si95–Si98": 3.62}}, {"eV_higher": 0.95, "net_spin_moment_mu_B": 1, "new_bonds_angstrom": {"Si96–P209": 2.39, "Si105–P209": 2.29, "Si125–P209": 2.34, "P209–H210": 1.45}}, {"eV_higher": 1.42, "net_spin_moment_mu_B": 1, "new_bonds_angstrom": {"Si95–P209": 2.44, "Si105–P209": 2.31, "Si125–P209": 2.34, "P209–H210": 1.46}}, {"eV_higher": 1.54, "net_spin_moment_mu_B": 1, "new_bonds_angstrom": {"Si95–P209": 2.4, "Si96–P209": 2.34, "Si96–H210": 1.55, "Si105–P209": 2.33, "Si125–P209": 2.41}}, {"eV_higher": 1.61, "net_spin_moment_mu_B": 1, "new_bonds_angstrom": {"Si95–P209": 2.37, "Si96–P209": 2.32, "Si125–P209": 2.52, "P209–H210": 1.47}}, {"eV_higher": 1.75, "net_spin_moment_mu_B": 1, "new_bonds_angstrom": {"Si95–P209": 2.33, "Si96–P209": 2.29, "Si105–P209": 2.34, "O152–H210": 1.0}}, {"eV_higher": 1.79, "net_spin_moment_mu_B": 1, "new_bonds_angstrom": {"Si96–P209": 2.37, "Si105–P209": 2.21, "Si125–P209": 2.33, "O200–H210": 0.99}}]}, "charge 0": {"HSE06": [{"eV_higher": 0.2, "net_spin_moment_mu_B": 0, "new_bonds_angstrom": {"Si90–Si95": 2.37, "Si95–H210": 1.47, "Si96–P209": 2.33, "Si98–O108": 1.64, "Si105–P209": 2.21, "Si125–P209": 2.28}, "broken_bonds_angstrom": {"Si90–O108": 3.24, "Si95–Si98": 3.23}}], "r²SCAN": [{"eV_higher": 0.15, "net_spin_moment_mu_B": 0, "new_bonds_angstrom": {"Si90–Si95": 2.37, "Si95–H210": 1.47, "Si96–P209": 2.33, "Si98–O108": 1.64, "Si105–P209": 2.21, "Si125–P209": 2.27}, "broken_bonds_angstrom": {"Si90–O108": 3.24, "Si95–Si98": 3.23}}, {"eV_higher": 1.23, "net_spin_moment_mu_B": 0, "new_bonds_angstrom": {"Si95–P209": 2.31, "Si96–P209": 2.27, "Si105–P209": 2.38, "H109–Si125": 1.45, "P209–H210": 1.41}, "broken_bonds_angstrom": {"Si102–H109": 3.16}}, {"eV_higher": 1.32, "net_spin_moment_mu_B": 0, "new_bonds_angstrom": {"Si95–H210": 1.49, "Si96–P209": 2.34, "Si105–P209": 2.2, "Si125–P209": 2.26}}, {"eV_higher": 1.89, "net_spin_moment_mu_B": 0, "new_bonds_angstrom": {"Si105–P209": 2.23, "Si125–P209": 2.24, "P209–H210": 1.41}}, {"eV_higher": 2.35, "net_spin_moment_mu_B": 0, "new_bonds_angstrom": {"Si88–H210": 1.62, "Si95–P209": 2.4, "Si96–P209": 2.33, "Si105–P209": 2.32, "Si125–P209": 2.4}}, {"eV_higher": 2.42, "net_spin_moment_mu_B": 0, "new_bonds_angstrom": {"Si95–P209": 2.39, "Si96–P209": 2.33, "Si105–P209": 2.45, "Si125–P209": 2.4, "P209–H210": 1.52}}, {"eV_higher": 3.16, "net_spin_moment_mu_B": 0, "new_bonds_angstrom": {"Si105–P209": 2.13, "Si125–P209": 2.21, "O200–H210": 0.98}}, {"eV_higher": 3.28, "net_spin_moment_mu_B": 0, "new_bonds_angstrom": {"Si96–P209": 2.57, "Si105–P209": 2.19, "Si125–P209": 2.16, "O152–H210": 1.01}}, {"eV_higher": 3.34, "net_spin_moment_mu_B": 0, "new_bonds_angstrom": {"Si105–P209": 2.18, "Si125–P209": 2.14, "O191–H210": 0.99}}]}}, "charges_tried_and_not_held_with_the_passivant": {"r²SCAN": {"−1": "the charge or a change of bonds went elsewhere in the stack", "−2": "the charge or a change of bonds went elsewhere in the stack"}}, "run_times": ["r²SCAN relaxation in our DFT code, 105 runs (208 to 209 atoms): 37 to 818 s each on 16 vCPUs (AMD EPYC, AMD EPYC 9755, Intel Xeon, Intel Xeon 6975P-C).", "search of the defect's forms with the learned potential PET-MAD, 6 runs (208 to 209 atoms): 206 to 767 s each on 16 vCPUs (AMD EPYC, Intel Xeon).", "r²SCAN single point with a search for lower states in our DFT code, 15 runs (208 to 209 atoms): 67 to 1,170 s each on 16 vCPUs (AMD EPYC, Intel Xeon, Intel Xeon 6975P-C).", "r²SCAN rough single points on the proposed forms in our DFT code, 18 runs (208 to 209 atoms): 41 to 168 s each on 16 vCPUs (AMD EPYC, Intel Xeon).", "relaxations with a learned potential, and not DFT, 19 runs (208 to 209 atoms): 3 to 13 s each on one shared H100.", "HSE06 relaxation in our DFT code (208 atoms): 17 s on one H200.", "HSE06 single point with a search for lower states in our DFT code (208 atoms): 27 s on one H200.", "HSE06 relaxation in our DFT code, 12 runs (208 to 209 atoms): 244 to 1,057 s each on 16 vCPUs (AMD EPYC, AMD EPYC 9755, Intel Xeon, Intel Xeon 6975P-C, Intel Xeon Platinum 8488C).", "HSE06 relaxation in our DFT code, 2 runs (208 atoms): 15 to 28 s each on one H100.", "HSE06 single point with a search for lower states in our DFT code, 6 runs (208 to 209 atoms): 665 to 4,004 s each on 16 vCPUs (AMD EPYC, Intel Xeon).", "HISS single point with a search for lower states in our DFT code, 6 runs (208 to 209 atoms): 792 to 2,017 s each on 16 vCPUs (AMD EPYC, Intel Xeon).", "HISS single point with a search for lower states in our DFT code (208 atoms): 50 s on one H200.", "TASK single point with a search for lower states in our DFT code, 7 runs (208 to 209 atoms): 72 to 205 s each on 16 vCPUs (AMD EPYC, Intel Xeon).", "HSE06 single point with a search for lower states in our DFT code, 3 runs (209 atoms): 27 to 29 s each on one H100.", "r²SCAN displacements of hydrogen in our DFT code (209 atoms): 420 s on 16 vCPUs (AMD EPYC 9755)."]}